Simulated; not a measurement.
{"formula": "NdAlGe", "space_group": "I4_1md", "property": "sound speeds, the Debye temperature, and rough estimates of the thermal conductivity", "method": {"name": "Christoffel's equation for sound, starting from the crystal as relaxed in revPBE+D3", "program": "dft", "run_in": "revPBE+D3", "by_quantity": ["Debye temperature, longitudinal speed of sound, transverse speed of sound: revPBE+D3, from the elastic constants"], "in_general": "The elastic constants, from strained cells in the ground state's own method, give the speeds and the Debye temperature. Cahill's model gives the conductivity of a glass, and Slack's formula a rough one for the crystal, with no scattering calculated and the anharmonicity guessed from Poisson's ratio. In our test on 51 measured crystals, with r²SCAN's elastic constants, Slack's was typically off by a factor of 2.6, either way. The ground state's own program gives the stresses. Our own scripts fit the elastic constants to them, and apply the published formulas.", "caveats": ["Our PAW files hold the 4f electrons of Nd in the core, as those of a trivalent ion, so its 4f moments and levels are left out unless a method treats that shell by name."]}, "structure": {"cell": {"a": 4.193, "c": 14.628}, "sites": [["Nd", "4a", 0, 0, 0], ["Al", "4a", 0, 0, 0.416], ["Ge", "4a", 0, 0, 0.5816]], "relaxed_in": "revPBE+D3", "starting_structure": "a calculated one from the Materials Project"}, "values": {"longitudinal_sound_speed_of_a_polycrystal_in_km/s": 5.15, "shear_sound_speed_of_a_polycrystal_in_km/s": 3.12, "Debye_mean_of_the_sound_speeds_in_km/s": 3.44, "highest_sound_speed_in_any_direction_in_km/s": 5.47, "lowest_sound_speed_in_any_direction_in_km/s": 2.59, "acoustic_impedance_of_a_polycrystal_in_MRayl": 32.5, "Debye_temperature_from_the_elastic_constants_in_K": 368, "least_lattice_thermal_conductivity_at_300_K_by_Cahill's_model_in_W/(m_K)": 0.75, "lattice_thermal_conductivity_at_300_K_by_Slack's_formula_in_W/(m_K)": null}, "notes_on_the_results": {"notes": ["Sound, from the elastic constants by the DFT code's revPBE+D3: in a polycrystal 5.15 km/s lengthwise and 3.12 in shear, from a bulk modulus of 85.4 GPa, a shear modulus of 61.5 GPa and a density of 6.30 g/cm³. Its acoustic impedance is 32.5 MRayl.", "The three waves' speeds in km/s are 4.66, 3.56 and 3.26 along a; 5.47, 3.26 and 3.26 along c. Over all directions they range from 2.59 to 5.47.", "Debye temperature: 368 K, from a mean speed of 3.44 km/s, which is over the single crystal's directions and weights the slowest waves most.", "Cahill's model gives 0.75 W/(m K) at 300 K for the conductivity that its lattice would have as a glass, which is roughly the least that it could have.", "In revPBE+D3 it is a metal, whose electrons carry and scatter heat, so Slack's estimate is left out."]}, "run_times": {"this_calculation": ["revPBE+D3 relaxation in a fixed cell for the elastic constants, 4 runs (6 atoms, 16×16×16 k-mesh): from 38 s to 1.9 min (both of those: 4 steps) on 16 vCPUs, summing to 5.7 min."]}}